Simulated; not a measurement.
{"title": "Co-reactant's ligand exchange, on β-Si₃N₄(0001) with 6.0 NH₂ and 6.0 NH per nm²: first Si₂Cl₆ binds at N–H and loses Cl as HCl; then NH₃ replaces the grafted group's Cl with NH₂, releasing HCl; and in this step NH₃ replaces the grafted group's Cl with NH₂, releasing HCl", "sort": "co-reactant's ligand exchange", "process": "Steps of this sort occur in a co-reactant's half-cycle of atomic layer deposition. These molecules and this surface are one of many combinations that were calculated for comparison, and need not be a working process.", "equation": "N–Si(SiCl₃)Cl(NH₂)* + NH₃ → N–Si(SiCl₃)(NH₂)₂* + HCl", "notation": "A star marks what is bound to the surface. The atoms before a grafted atom count the surface's hydrogens that its ligands have taken, and it may be bonded to more. SiCl₃ is trichlorosilyl.", "surface": "β-Si₃N₄(0001) with 6.0 NH₂ and 6.0 NH per nm², carrying the product of N–H* + Si₂Cl₆ → N–Si(SiCl₃)Cl₂* + HCl, and then of N–Si(SiCl₃)Cl₂* + NH₃ → N–Si(SiCl₃)Cl(NH₂)* + HCl. Its Si atom is bonded to one NH of the face's own", "molecules": ["Si₂Cl₆, hexachlorodisilane (HCDS)", "NH₃, ammonia", "HCl, hydrogen chloride"], "series": [{"series": "on β-Si₃N₄(0001) with 6.0 NH₂ and 6.0 NH per nm²: first a precursor of Si binds at N–H and loses Cl as HCl; then NH₃ replaces the grafted group's Cl with NH₂, releasing HCl; and in this step NH₃ replaces the grafted group's Cl with NH₂, releasing HCl", "what_changes": "the rest of the precursor", "here": "Si₂Cl₆"}, {"series": "on β-Si₃N₄(0001) with 6.0 NH₂ and 6.0 NH per nm²: NH₃ replaces one Cl of grafted Si₂Cl₆ after another", "what_changes": "the number of ligands already replaced", "here": 1}], "method": {"slab": "The slab was cut from the bulk crystal, with five atomic planes. Its lowest layers are held at the bulk's places, and their cut bonds are capped with H. Its top was annealed with the learned potential PET-MAD-S 1.6, and r²SCAN+rVV10 then chose among several forms. The cell has r²SCAN+rVV10's own lattice constants. The crystal's own narrow channels run straight through the slab, to its held back. For this record DFT relaxed all but the 60 held atoms of the slab's 167 (Si₄₇N₇₀H₄₆Cl₄), in a periodic cell of 13.16 by 13.16 Å at 120° (1.50 nm²) that is 27.5 Å high. Any DFT that went into making the slab beforehand, as for its lattice constants, was done in our DFT code, another plane-wave PAW code.", "dft": "Plane-wave PAW DFT in VASP 6.6.1, with a cutoff of 500 eV, the Γ point alone, Gaussian smearing of 0.01 eV and a dipole correction. Each gas is one molecule in a box, at the same cutoff. The PAW datasets are VASP's Cl_h, H_GW, N_GW_new and Si, whose projectors are applied in real space on slabs. Structures were converged on r²SCAN+rVV10's own forces, to 0.03 eV/Å unless a doubt says otherwise, by our optimiser, in which a learned potential only chooses the next point, or for some of this step's minima by a preconditioned L-BFGS on DFT's forces alone. Each energy is then a single point from a fresh start, with its total moment held at a whole number. Where a closed shell on a slab had orbitals that polarise easily, or a narrow gap, a start with opposed moments was tried too, and a triplet if that won, if the gap was narrow or, in r²SCAN+rVV10, if one atom had filled and empty levels close together. A molecule with a small gap was tried at other total moments. Other methods began from r²SCAN+rVV10's moments, and on a slab kept an open shell's total. The lowest state is given, and that search can miss a lower one. The values in HSE06-D3(BJ), rev-vdW-DF2 and RPBE are such single points on r²SCAN+rVV10's structures, and not those methods' own minima or saddles. RPBE has no dispersion term, so can put a state that dispersion binds, as it does a large adsorbed molecule, far too high. Short launches in RPBE start each run, seed its spins, and print the charges of r²SCAN+rVV10's orbitals, which they then hold still. Their energies and forces, of which VASP can warn, aren't used.", "search": "Paths were searched with the potential PET-MAD (PET-MAD-S 1.6, learned from r²SCAN without spin), with D3(BJ) added. From 4 choices of reacting atoms it relaxed 219 poses with the bonds half made, tried to climb from 37 of them to saddles, and drove the bonds from 20 other starts, and found 27 paths, repeats included. The choices were of these sorts: at the grafted Si, with the molecule's hydrogen going straight to the Cl; at the grafted Si, with the proton brought to an NH bonded to two Si; at the grafted Si, with the proton brought to an NH₂ bonded to one Si. A second learned potential made 172 further searches for saddles and relaxed 200 poses of the adsorbed gas. 8 of the lowest paths were then tried in DFT. The record gives one that runs downhill from the gas if there is one, and otherwise the lowest, preferring those without side reactions. Each saddle has a negative curvature in DFT, and was followed down on both sides. A lower path, or another reaction altogether, may exist. Any barrier between the gas and the path's start wasn't searched for in DFT.", "zero_point_terms": "They are harmonic, from the vibrations of 16 atoms at and around the reacting bonds, with all the others held. Each is for r²SCAN+rVV10's own states, and needn't suit a method whose value is between others. DFT's are from central differences of 0.03 Å, which soften the turning of an X–H, so that a free H₂'s or HF's reads up to about 200i cm⁻¹. "}, "known_errors": ["This sort of step missed our check against measurements. Against 4 measured apparent activation energies, of silanes with silica's OH and of water with Al–CH₃, with zero-point terms added, r²SCAN+rVV10 was off by 0.27 eV on average (31% of their mean size), and too low in 2. On the same structures the error was 0.26 eV (30%) in HSE06-D3(BJ), 0.28 eV (33%) in rev-vdW-DF2, 0.48 eV (56%) in RPBE. Of 5 differences over 0.3 eV between those cases, r²SCAN+rVV10 had the right sign in 3, and was off by 0.45 eV (55%) on average. One reference was measured in supercritical CO₂, and one is our slope through two measured rates. No barrier of a metal precursor, or on a nitride, was checked. As a rough test of energies, one molecule's ligand exchanges in r²SCAN+rVV10 released this share of a whole cycle's measured heat, which includes the film's condensation: 72% for Al₂O₃. These checks, and any counts of repeated searches, are from calculations in our DFT code, another code. On our DFT code's structures for 81 cases, VASP's barriers and energies differed from that code's by a mean 0.016 eV in r²SCAN+rVV10 (1.4% of their mean size), by 0.009 eV or less in HSE06-D3(BJ) and RPBE (under 1%), and by 0.031 eV in rev-vdW-DF2 (3%). In the 38 quickest of 64 cases that were repeated whole, r²SCAN+rVV10's values differed by a median 0.013 eV (1%). But three of those searches ended with another path or site, and had values up to fourfold, or 1.5 eV, apart.", "In 97 random steps of this kind, searched with one potential, a second search with twice the tries found a path more than 0.1 eV lower, or one with no barrier, in 16, where barriers averaged 0.9 eV. Three slower ones hadn't ended, and neither search can find a mechanism that wasn't among its routes.", "In our DFT code, a finer k-mesh moved barriers and reaction energies by under 0.01 eV on average (under 1%), and by 0.17 eV at most.", "Energies are electronic ones, extrapolated to no smearing, with no zero-point, thermal or entropy terms and no spin–orbit coupling. They hold for this slab and coverage, and the slab's size wasn't varied for this case."], "doubts": ["Some of these results are doubtful; see the notes after them."], "reacting_bonds": {"site_and_mechanism": "at the grafted Si, with the proton brought to an NH bonded to two Si (as the search began, since a pair that it drew together doesn't meet on the path)", "bonds_to_form": ["Si159–N168"], "bonds_to_break": ["N168–H169", "Si159–Cl164"], "pairs_that_the_search_drew_together": ["H169–Cl164", "H169–N97"]}, "outcome": "Three saddles were found on the path. The path's largest rise is from the path's end to the products apart.", "values": [{"quantity": "barrier", "definition": "The energy of saddle 3 less that of the adsorbed complex. It's the path's largest rise from a minimum to a later saddle. The path itself starts 0.04 eV above the latter, and no barrier between those two was calculated. In RPBE, another of the path's saddles or minima gives a larger value, which is the one given.", "eV": {"r²SCAN+rVV10": 0.64, "HSE06-D3(BJ)": 0.66, "rev-vdW-DF2": 0.63, "RPBE": 0.87}, "agreement": "The slab's 3 methods with dispersion span 0.03 eV, or 5% of r²SCAN+rVV10's value.", "zero_point_term_to_add_eV": {"r²SCAN+rVV10": -0.09}}, {"quantity": "saddle's energy from the gas", "definition": "The energy of saddle 3 less that of the reactants apart. It's negative where the saddle lies below the gas's level. In RPBE, another of the path's saddles or minima gives a larger value, which is the one given.", "eV": {"r²SCAN+rVV10": 0.26, "HSE06-D3(BJ)": 0.28, "rev-vdW-DF2": 0.28, "RPBE": 0.82}, "agreement": "The slab's 3 methods with dispersion agree on the sign, and span 0.02 eV, or 8% of r²SCAN+rVV10's value. RPBE, without dispersion, has the same sign as r²SCAN+rVV10.", "zero_point_term_to_add_eV": {"r²SCAN+rVV10": -0.04}}, {"quantity": "reverse barrier, with further reactions", "definition": "The energy of saddle 3 less that of the path's end. It's the largest such rise on the way back from the path's end. In RPBE, another of the path's saddles or minima gives a larger value, which is the one given. It isn't that of the equation as written, since other bonds have changed too (in the path's end, N143–H169 formed).", "eV": {"r²SCAN+rVV10": 0.9, "HSE06-D3(BJ)": 0.93, "rev-vdW-DF2": 0.85, "RPBE": 0.89}, "agreement": "The slab's 3 methods with dispersion span 0.08 eV, or 9% of r²SCAN+rVV10's value.", "zero_point_term_to_add_eV": {"r²SCAN+rVV10": -0.12}}, {"quantity": "largest rise, with further reactions", "definition": "Each method's own largest rise from one state to a later one, between the reactants and the products, among the states that it calculated. In r²SCAN+rVV10 it's from the path's end to the products apart. It isn't that of the equation as written, since other bonds have changed too (in the path's end, N143–H169 formed).", "eV": {"HSE06-D3(BJ)": 1.23, "rev-vdW-DF2": 1.11, "RPBE": 0.87}, "zero_point_term_to_add_eV": {"r²SCAN+rVV10": -0.17}}, {"quantity": "adsorption energy", "definition": "The energy of the adsorbed complex less that of the reactants apart. It's negative where the gas binds, before it reacts. Only places near the reacting sites were searched.", "eV": {"r²SCAN+rVV10": -0.38, "HSE06-D3(BJ)": -0.37, "rev-vdW-DF2": -0.36, "RPBE": -0.05}, "agreement": "The slab's 3 methods with dispersion agree on the sign, and span 0.02 eV, or 5% of r²SCAN+rVV10's value. RPBE, without dispersion, has the same sign as r²SCAN+rVV10.", "zero_point_term_to_add_eV": {"r²SCAN+rVV10": 0.05}}, {"quantity": "reaction energy", "definition": "The energy of the products apart less that of the reactants apart. It's negative where the step releases energy. The surface after was relaxed from this path's end, and may not be in its lowest form.", "eV": {"r²SCAN+rVV10": 0.56, "HSE06-D3(BJ)": 0.59, "rev-vdW-DF2": 0.55, "RPBE": 0.55}, "agreement": "The slab's 3 methods with dispersion agree on the sign, and span 0.04 eV, or 7% of r²SCAN+rVV10's value. RPBE, without dispersion, has the same sign as r²SCAN+rVV10.", "zero_point_term_to_add_eV": {"r²SCAN+rVV10": -0.09}}, {"quantity": "reaction energy before anything leaves, with further reactions", "definition": "The energy of the path's end less that of the reactants apart. At the path's end the acid is a salt, with its proton on N143, 1.9 Å from the halide. It isn't that of the equation as written, since other bonds have changed too (in the path's end, N143–H169 formed).", "eV": {"r²SCAN+rVV10": -0.65, "HSE06-D3(BJ)": -0.64, "rev-vdW-DF2": -0.57, "RPBE": -0.07}, "agreement": "The slab's 3 methods with dispersion agree on the sign, and span 0.08 eV, or 12% of r²SCAN+rVV10's value. RPBE, without dispersion, has the same sign as r²SCAN+rVV10.", "zero_point_term_to_add_eV": {"r²SCAN+rVV10": 0.08}}, {"quantity": "desorption energy of what leaves, with further reactions", "definition": "The energy of the products apart less that of the path's end. It includes the surface's relaxation afterwards, and no barrier to it was searched for. At the path's end the acid is a salt, with its proton on N143, 1.9 Å from the halide. It isn't that of the equation as written, since other bonds have changed too (in the path's end, N143–H169 formed).", "eV": {"HSE06-D3(BJ)": 1.23, "rev-vdW-DF2": 1.11, "RPBE": 0.62}, "zero_point_term_to_add_eV": {"r²SCAN+rVV10": -0.17}}], "rate_constants": {"about": "log₁₀ of rates in s⁻¹ over one saddle at one site, by harmonic transition-state theory. Each takes its method's energies, and r²SCAN+rVV10's quantum vibrations of the atoms that the zero-point terms cover, with those under 50 cm⁻¹ raised to that. The spread is that of the methods with dispersion. It isn't the whole error, since tunnelling, other paths, anharmonic motion and the other atoms' entropy are left out. None is given where a barrier is too low for the theory, or from a molecule that the method binds by under 3kT. They haven't been checked against measurements, and aren't rates of growth or etching.", "tables": [{"of": "From the gas over saddle 3. It's for a free site and an ideal gas at 1 Torr, and holds while adsorbed molecules mostly desorb again. None is given where they would mostly fill the site. In RPBE another saddle or minimum gives a larger rise, so there the step is probably slower. The products lie above this saddle, so the whole step can be far slower.", "rates": [{"celsius": 100, "log10_per_second": {"r²SCAN+rVV10": 0.0, "HSE06-D3(BJ)": -0.4, "rev-vdW-DF2": -0.3, "RPBE": -5.0}, "spread_in_decades": 0.4}, {"celsius": 200, "log10_per_second": {"r²SCAN+rVV10": 0.7, "HSE06-D3(BJ)": 0.4, "rev-vdW-DF2": 0.4, "RPBE": -3.3}, "spread_in_decades": 0.3}, {"celsius": 300, "log10_per_second": {"r²SCAN+rVV10": 1.1, "HSE06-D3(BJ)": 0.9, "rev-vdW-DF2": 0.9, "RPBE": -2.1}, "spread_in_decades": 0.2}, {"celsius": 400, "log10_per_second": {"r²SCAN+rVV10": 1.5, "HSE06-D3(BJ)": 1.3, "rev-vdW-DF2": 1.3, "RPBE": -1.3}, "spread_in_decades": 0.2}]}, {"of": "From the adsorbed complex over saddle 3. The molecule can desorb instead, so this doesn't rank gases by how readily they react. In RPBE another saddle or minimum gives a larger rise, so there the step is probably slower. The products lie above this saddle, so the whole step can be far slower.", "rates": [{"celsius": 100, "log10_per_second": {"r²SCAN+rVV10": 4.8, "HSE06-D3(BJ)": 4.5, "rev-vdW-DF2": 4.8, "RPBE": null}, "spread_in_decades": 0.3}, {"celsius": 200, "log10_per_second": {"r²SCAN+rVV10": 6.3, "HSE06-D3(BJ)": 6.1, "rev-vdW-DF2": 6.4, "RPBE": null}, "spread_in_decades": 0.3}, {"celsius": 300, "log10_per_second": {"r²SCAN+rVV10": 7.4, "HSE06-D3(BJ)": 7.2, "rev-vdW-DF2": 7.4, "RPBE": null}, "spread_in_decades": 0.2}, {"celsius": 400, "log10_per_second": {"r²SCAN+rVV10": 8.1, "HSE06-D3(BJ)": 7.9, "rev-vdW-DF2": 8.1, "RPBE": null}, "spread_in_decades": 0.2}]}]}, "notes": ["Where two minima follow each other on the path, the saddle between them wasn't located. They can differ in conformation or in bonding.", "A separate search over sites and conformers found no product of this equation alone that lies more than 0.05 eV below this path's.", "HSE06-D3(BJ)'s exact exchange is on VASP's coarser grid (PRECFOCK = Fast). "], "states": {"about": "All of these are r²SCAN+rVV10's, unless a key names another method. An atom's number is its place in the cell, and a bonded neighbour is any atom within about 1.3 times the sum of the covalent radii, which at a saddle can be a mere contact. Energies count from the surface before the step, with any arriving gas far away. An imaginary wavenumber is from DFT's curvature along a direction that the optimiser's model gave, so its size is roughly a lower limit. Stiff vibrations are the harmonic ones above 1300 cm⁻¹, of the atoms around the reacting bonds alone. A slab's gap and edges are those of the whole thin slab at its k-points, surface states and underside included, so they aren't the material's own. Where a molecule has no bound empty level, its LUMO is a state of its box. The dipole is the whole cell's, and is positive where its positive end is on top. Bader's charges are from VASP's smooth valence density, in basins that critic2 found, and in tests lay up to 0.23 e from those of our DFT code (about 6% of Si's, and 10% of H's). Bader's charges are left out where their basins were doubtful, and on a slab with covalent bonds between like atoms, where their signs can mislead. Hirshfeld's are on another scale, and are usually several times smaller. ", "in_order": [{"state": "the surface before the step", "is": "a minimum", "lengths_Å": {"Si159–Cl164": 2.09}, "stiff_vibrations_per_cm": [1582, 3221, 3274, 3405, 3592], "bonded_neighbours_Å": {"N97": "H130 1.02, Si86 1.70, Si70 1.71", "Si159": "N134 1.69, N165 1.69, Cl164 2.09, Si161 2.34", "Cl164": "Si159 2.09"}, "bader_charges_e": {"N97": -2.01, "Si159": 2.69, "Cl164": -0.77}, "hirshfeld_charges_e": {"N97": -0.32, "Si159": 0.34, "Cl164": -0.11}, "gap_eV": {"r²SCAN+rVV10": 3.86, "HSE06-D3(BJ)": 4.54}, "band_edges_from_the_vacuum_eV": {"r²SCAN+rVV10": {"highest_filled": -5.07}, "HSE06-D3(BJ)": {"highest_filled": -5.69, "lowest_empty": -1.15}}, "dipole_e_Å": 0.07}, {"state": "the arriving gas", "is": "a molecule of NH₃", "lengths_Å": {"N168–H169": 1.01}, "stiff_vibrations_per_cm": [1663, 1665, 3449, 3570, 3574], "bonded_neighbours_Å": {"N168": "H170 1.01, H169 1.01, H171 1.01", "H169": "N168 1.01"}, "bader_charges_e": {"N168": -1.23, "H169": 0.41}, "hirshfeld_charges_e": {"N168": -0.3, "H169": 0.1}, "homo_lumo_gap_eV": {"r²SCAN+rVV10": 6.21, "HSE06-D3(BJ)": 6.75}}, {"state": "the adsorbed complex", "is": "a minimum off the path, the lowest that was found with the gas whole, which may lie at another site", "energy_eV": -0.38, "lengths_Å": {"N168–H169": 1.02, "N168–H137": 2.31, "H169–Cl164": 2.89}, "bonded_neighbours_Å": {"H137": "N135 1.02", "Cl164": "Si159 2.10", "N168": "H170 1.02, H171 1.02, H169 1.02", "H169": "N168 1.02"}, "bader_charges_e": {"H137": 0.47, "Cl164": -0.77, "N168": -1.27, "H169": 0.44, "sum over the atoms from the gas": 0.01}, "hirshfeld_charges_e": {"H137": 0.08, "Cl164": -0.1, "N168": -0.26, "H169": 0.09}, "gap_eV": {"r²SCAN+rVV10": 3.71, "HSE06-D3(BJ)": 4.4}, "dipole_e_Å": 0.23}, {"state": "the path's start", "is": "a minimum", "energy_eV": -0.34, "lengths_Å": {"Si159–N168": 4.16, "N168–H169": 1.02, "Si159–Cl164": 2.1, "H169–Cl164": 4.38, "H169–N97": 3.42}}, {"state": "saddle 1", "is": "a saddle", "energy_eV": 0.23, "lengths_Å": {"Si159–N168": 2.68, "N168–H169": 1.02, "Si159–Cl164": 2.13, "H169–Cl164": 2.88, "H169–N97": 3.05}, "angles_deg": {"H169–N168–Si159": 113, "Cl164–Si159–N168": 74}, "bonded_neighbours_Å": {"N97": "H130 1.01, Si70 1.70, Si86 1.70", "Si159": "N134 1.69, N165 1.71, Cl164 2.13, Si161 2.39", "Cl164": "Si159 2.13", "N168": "H171 1.02, H169 1.02, H170 1.03", "H169": "N168 1.02"}, "bader_charges_e": {"N97": -1.99, "Si159": 2.72, "Cl164": -0.77, "N168": -1.35, "H169": 0.44}, "hirshfeld_charges_e": {"N97": -0.32, "Si159": 0.36, "Cl164": -0.12, "N168": -0.25, "H169": 0.08}, "gap_eV": {"r²SCAN+rVV10": 3.95, "HSE06-D3(BJ)": 4.54}, "dipole_e_Å": 0.07}, {"state": "intermediate 1", "is": "a minimum", "energy_eV": -0.03, "lengths_Å": {"Si159–N168": 1.99, "N168–H169": 1.02, "Si159–Cl164": 2.22, "H169–Cl164": 2.65, "H169–N97": 2.74}}, {"state": "intermediate 2", "is": "a minimum", "energy_eV": -0.01, "lengths_Å": {"Si159–N168": 1.98, "N168–H169": 1.02, "Si159–Cl164": 2.23, "H169–Cl164": 2.63, "H169–N97": 2.75}}, {"state": "saddle 2", "is": "a saddle", "energy_eV": 0.1, "lengths_Å": {"Si159–N168": 1.88, "N168–H169": 1.02, "Si159–Cl164": 2.71, "H169–Cl164": 2.48, "H169–N97": 2.95}, "angles_deg": {"H169–N168–Si159": 110, "Cl164–Si159–N168": 76}, "bonded_neighbours_Å": {"N97": "H130 1.02, Si70 1.70, Si86 1.70", "Si159": "N134 1.71, N165 1.73, N168 1.88, Si161 2.33, Cl164 2.71", "Cl164": "Si159 2.71", "N168": "H171 1.02, H169 1.02, H170 1.08, Si159 1.88", "H169": "N168 1.02"}, "hirshfeld_charges_e": {"N97": -0.33, "Si159": 0.37, "Cl164": -0.3, "N168": -0.15, "H169": 0.11}, "gap_eV": {"r²SCAN+rVV10": 3.87, "HSE06-D3(BJ)": 4.52}, "dipole_e_Å": -0.13}, {"state": "intermediate 3", "is": "a minimum", "energy_eV": -0.03, "lengths_Å": {"Si159–N168": 1.88, "N168–H169": 1.03, "Si159–Cl164": 3.29, "H169–Cl164": 2.83, "H169–N97": 2.86}, "other_bonds_since_the_reactants": "Si161–Cl164 formed"}, {"state": "intermediate 4", "is": "a minimum", "energy_eV": -0.11, "lengths_Å": {"Si159–N168": 1.85, "N168–H169": 1.12, "Si159–Cl164": 4.14, "H169–Cl164": 1.81, "H169–N97": 4.16}}, {"state": "saddle 3", "is": "a saddle", "energy_eV": 0.26, "lengths_Å": {"Si159–N168": 1.73, "N168–H169": 2.5, "Si159–Cl164": 4.75, "H169–Cl164": 1.3, "H169–N97": 4.43}, "angles_deg": {"H169–N168–Si159": 124, "Cl164–Si159–N168": 35}, "imaginary_wavenumber_per_cm": 354, "bonded_neighbours_Å": {"N97": "H130 1.02, Si70 1.71, Si86 1.71", "Si159": "N134 1.70, N165 1.71, N168 1.73, Si161 2.35", "Cl164": "H169 1.30", "N168": "H171 1.01, H170 1.01, Si159 1.73", "H169": "Cl164 1.30"}, "bader_charges_e": {"N97": -2.02, "Si159": 2.81, "Cl164": -0.37, "N168": -1.65, "H169": 0.34}, "hirshfeld_charges_e": {"N97": -0.32, "Si159": 0.38, "Cl164": -0.08, "N168": -0.29, "H169": 0.09}, "gap_eV": {"r²SCAN+rVV10": 3.82, "HSE06-D3(BJ)": 4.43}, "dipole_e_Å": 0.19}, {"state": "the path's end", "is": "a minimum", "energy_eV": -0.65, "lengths_Å": {"Si159–N168": 1.71, "N168–H169": 2.89, "Si159–Cl164": 4.75, "H169–Cl164": 1.9, "H169–N97": 3.68}, "bonded_neighbours_Å": {"N97": "H130 1.03, Si70 1.71, Si86 1.72", "Si159": "N134 1.71, N165 1.71, N168 1.71, Si161 2.35", "Cl164": "none", "N168": "H170 1.01, H171 1.02, Si159 1.71", "H169": "N143 1.08"}, "bader_charges_e": {"N97": -2.02, "Si159": 2.79, "Cl164": -0.77, "N168": -1.68, "H169": 0.54}, "hirshfeld_charges_e": {"N97": -0.32, "Si159": 0.37, "Cl164": -0.36, "N168": -0.3, "H169": 0.08}, "gap_eV": {"r²SCAN+rVV10": 4.27, "HSE06-D3(BJ)": 4.91}, "dipole_e_Å": -0.45, "other_bonds_since_the_reactants": "N143–H169 formed"}, {"state": "the surface after the step", "is": "a minimum", "lengths_Å": {"Si159–N168": 1.72}, "stiff_vibrations_per_cm": [1560, 1589, 3236, 3336, 3415, 3531, 3575, 3625], "bonded_neighbours_Å": {"N97": "H130 1.02, Si86 1.70, Si70 1.71", "Si159": "N134 1.70, N165 1.71, N168 1.72, Si161 2.36", "N168": "H170 1.01, H171 1.01, Si159 1.72"}, "bader_charges_e": {"N97": -2.01, "Si159": 2.83, "N168": -1.66}, "hirshfeld_charges_e": {"N97": -0.32, "Si159": 0.38, "N168": -0.29}, "gap_eV": {"r²SCAN+rVV10": 3.8, "HSE06-D3(BJ)": 4.34}, "band_edges_from_the_vacuum_eV": {"r²SCAN+rVV10": {"highest_filled": -4.81, "lowest_empty": -1.01}, "HSE06-D3(BJ)": {"highest_filled": -5.44, "lowest_empty": -1.1}}, "dipole_e_Å": 0.28}, {"state": "the leaving gas", "is": "a molecule of HCl", "lengths_Å": {"H169–Cl164": 1.28}, "stiff_vibrations_per_cm": [2972], "bonded_neighbours_Å": {"Cl164": "H169 1.28", "H169": "Cl164 1.28"}, "bader_charges_e": {"Cl164": -0.29, "H169": 0.29}, "hirshfeld_charges_e": {"Cl164": -0.11, "H169": 0.11}, "homo_lumo_gap_eV": {"r²SCAN+rVV10": 7.8, "HSE06-D3(BJ)": 8.31}}]}, "structures": {"about": "Positions in Å of the reacting groups and the atoms that hold them, with the vacuum along +z. The slab is periodic in its plane, so two bonded atoms may be printed a cell apart. The minima and saddles are r²SCAN+rVV10's.", "the path's start": "Si70 -1.17 10.01 11.55; Si86 1.51 9.83 13.03; N97 -0.18 10.04 12.94; H130 -0.51 10.74 13.61; N134 1.93 8.90 14.44; N143 -2.20 8.66 14.44; Si159 1.80 9.14 16.11; Si161 3.77 8.95 17.37; Cl164 0.81 7.45 16.86; N165 1.09 10.60 16.60; N168 -1.86 11.09 16.35; H169 -2.20 10.40 15.68; H170 -2.02 11.99 15.92; H171 -2.47 11.04 17.16", "saddle 1": "Si70 -1.18 10.01 11.54; Si86 1.49 9.82 13.06; N97 -0.19 10.06 12.92; H130 -0.61 10.60 13.67; N134 1.85 8.84 14.46; N143 -2.19 8.67 14.43; Si159 1.74 8.95 16.15; Si161 3.19 7.41 17.26; Cl164 0.09 7.88 16.96; N165 2.36 10.38 16.85; N168 -0.36 10.62 16.08; H169 -1.22 10.16 15.79; H170 -0.31 11.52 15.58; H171 -0.46 10.80 17.08", "saddle 2": "Si70 -1.18 10.01 11.54; Si86 1.52 9.81 13.02; N97 -0.17 10.02 12.91; H130 -0.74 9.93 13.74; N134 1.91 8.97 14.48; N143 -2.20 8.68 14.46; Si159 1.72 9.51 16.09; Si161 2.67 8.02 17.60; Cl164 -0.16 7.68 16.76; N165 2.64 10.89 16.58; N168 0.12 10.50 16.11; H169 -0.67 9.91 15.81; H170 0.15 11.38 15.49; H171 -0.09 10.79 17.06", "saddle 3": "Si70 -1.17 10.01 11.55; Si86 1.53 9.82 13.02; N97 -0.17 10.03 12.93; H130 -0.51 10.70 13.62; N134 1.97 8.94 14.44; N143 -2.26 8.72 14.43; Si159 1.73 9.33 16.08; Si161 2.86 7.73 17.39; Cl164 -1.92 6.44 17.02; N165 2.33 10.90 16.37; N168 0.11 9.23 16.68; H169 -1.45 7.33 16.21; H170 -0.43 10.09 16.67; H171 -0.06 8.74 17.54", "the path's end": "Si70 -1.17 10.03 11.54; Si86 1.52 9.82 13.02; N97 -0.19 10.04 12.95; H130 -0.47 10.80 13.57; N134 1.96 8.93 14.43; N143 -2.15 8.66 14.42; Si159 1.69 9.29 16.08; Si161 2.91 7.73 17.34; Cl164 -2.12 6.48 16.43; N165 2.21 10.89 16.41; N168 0.06 9.18 16.60; H169 -2.17 7.94 15.23; H170 -0.26 9.81 17.32; H171 -0.39 8.27 16.73"}, "notes_on_the_results": {"doubts": ["By the path's end, N143–H169 formed too. The equation doesn't show that, and the energies include it.", "At saddle 3 none of the step's own bonds is clearly forming or breaking: each is either well beyond a bond's length or little changed by the unstable mode, in which H169 moves most. So it's either a very loose saddle or that of another motion on the way, such as a group's turning. Values that rest on it are this path's, and a better path may lie lower."]}, "run_times": ["search for the lowest product with the learned potential PET-MAD and D3(BJ), 3 runs (167 to 171 atoms): 750 to 819 s each on 16 vCPUs (AMD EPYC).", "first guesses at the step's saddles with the learned potential PET-MAD and D3(BJ), 3 runs (167 to 171 atoms): 617 to 1,108 s each on 16 vCPUs (AMD EPYC, Intel Xeon).", "relaxations with a learned potential, and not DFT, 4 runs (165 to 171 atoms): 33 to 38 s each on one shared H100.", "checks of the proposed structures with the learned potential PET-MAD and D3(BJ), 4 runs (167 to 171 atoms): 63 to 603 s each on 8 vCPUs (AMD EPYC, Intel Xeon).", "search for the step's paths with the learned potential PET-MAD and D3(BJ) (171 atoms): 13,559 s on 16 vCPUs (AMD EPYC).", "searches for saddles and their ends with a learned potential, and not DFT, 3 runs (171 atoms): 33 to 453 s each on one shared H100.", "single points of a molecule or a capped cluster in HSE06-D3(BJ), ωB97M-V, r²SCAN+rVV10, in a triple-zeta basis, in PySCF (4 atoms): 7 s on 8 vCPUs (Intel Xeon)."]}